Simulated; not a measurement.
{"material": "amorphous SiO₂/largely crystalline HfO₂ with an oxide layer of 50% B and 50% Dy", "family": "dipole layers between amorphous silica and largely crystalline hafnia", "design": {"dopant": "B", "codopant": "Dy", "share": 50}, "added_cations_1e14_per_cm2": {"B": 3.63, "Dy": 3.63}, "method": "Learned potentials made this structure. NEP89 quenched the two films, and PET-MAD relaxed them, and then, with every mass set to 25 u, melted the middle of the stack at 5000 K, held it at 3200 K for 4.5 ps, cooled it to 1400 K in 9 ps and then to 100 K, and relaxed it. r²SCAN in our DFT code at 500 eV (PAW, Γ point, dipole correction) then relaxed it for up to 12 steps, towards 0.12 eV/Å. Atoms tagged 0 stayed where the potentials put them, and those tagged 2 moved as one body. The undoped stacks' and crystalline oxides' values were calculated beforehand in our DFT code, with the same PAW files. A threshold shift is the vacuum step of a blank, which is the same stack with a layer of HfO₂, less this stack's. The learned potential is poor for open 4f shells, so it melted Y in place of Dy, and only the DFT relaxation tells the two apart. There Dy is trivalent, with its 4f electrons held in the core, so their levels are left out of the gap.", "check_against_measurements": "This method missed its check: for six elements, differences between mean shifts were 0.32 V off, where 0.25 was allowed and predicting no change gives 0.44. That supports a large change's direction, and not its size. The other quantities are unchecked. No measured shift was compared for B. Measured with Dy alone, in other stacks: about −0.25 V from a 1 nm cap, of which an unknown share reached the interface (Van Elshocht et al., Journal of Vacuum Science and Technology B 27, 209, 2009).", "limits": "There is no silicon channel, gate metal or fixed charge, and the layer was put at the interface by hand. The potentials have no explicit long-range electrostatics. PET-MAD's energies favour large dipoles more than r²SCAN's do, so it probably exaggerates differences between layers. The slab's free faces can set its gap. The melt's height is fixed by an assumed volume for each oxide, which the added thickness mostly repeats.", "note": "This is one small glass. Its step scatters from glass to glass by 0.6 to 1.2 V, depending on the layer, so only the mean of many is a prediction. A state's shares are as our DFT code divides it among the atoms, and another division would give other shares.", "caution": "Some of these results are doubtful; see the notes after them.", "zero_of_the_shifts": "The blank only adds HfO₂ to HfO₂, which should shift nothing, yet its vacuum step lies 0.26 ± 0.05 V from that of the stack with no layer, for an unknown cause. So the zero of these shifts is unsure by about that much, and those from the blank were mostly more negative than the measured ones.", "threshold_shift_of_all_cells_V": {"mean": -0.361, "standard_error": 0.077, "cells": 128, "mean_from_the_stack_with_no_layer": -0.097}, "r2SCAN": {"vacuum_step_hafnia_less_silica_eV": -1.505, "slab_gap_eV": 4.187, "highest_filled_state_shares": {"O": 0.95, "Si": 0.03, "Hf": 0.0, "B": 0.0, "Dy": 0.02}, "lowest_empty_state_shares": {"O": 0.39, "Si": 0.0, "Hf": 0.59, "B": 0.01, "Dy": 0.01}, "threshold_shift_V": -0.117, "largest_force_left_eV_per_angstrom": 0.367, "dopants": {"B": {"effective_coordination_number": 2.97, "oxygen_bond_angstrom": 1.379, "share_of_its_oxygens_on_Si": 0.27, "share_of_its_oxygens_on_Hf": 0.55}, "Dy": {"effective_coordination_number": 4.39, "oxygen_bond_angstrom": 2.22, "share_of_its_oxygens_on_Si": 0.57, "share_of_its_oxygens_on_Hf": 0.36}}, "Si_O_Si_bridges": 42, "oxygens_on_one_Si": 12, "O_O_bonds": 0}, "structure_from_the_learned_potentials": {"cell_angstrom": [10.5, 10.5, 28.0], "elements": "O Si O Si O O O Si Si Si Si O O O O O O O Si O O O O O O O O Si Si O O O Si Si Si Si O O O O O Si O Si Si O O Si O O O Si Si Si O O Si O O O O O O O O O O Si Si O O Si O O O O Hf O Hf O Hf O O O O O O O Hf O O O O Hf O Hf Hf Hf Hf Hf O O O O O O O O Hf Hf O O O O O O O O Hf Hf O O Hf O Hf O O Hf O Hf O Hf O O Hf O Hf O Hf Hf O Hf O O O B O O B O O B O Dy O B O O Dy Dy O Dy O O", "tags": "11100011011101111000110011011101001011001111000111100000000100000100000112211211111112122112122122112222121111211122211212222222211211212212112211111111111111111111", "positions_angstrom": [[0.001, 3.159, 10.803], [4.214, 5.029, 11.193], [6.431, 2.759, 9.482], [8.991, 2.382, 6.176], [5.299, 9.043, 7.075], [9.316, 6.219, 5.09], [3.337, 3.876, 12.084], [9.14, 2.322, 11.11], [4.609, 7.704, 7.658], [7.78, 5.473, 14.285], [6.825, 4.011, 10.46], [6.909, 0.572, 13.363], [9.418, 9.768, 7.437], [9.314, 1.377, 12.404], [7.153, 5.348, 9.617], [3.559, 9.184, 11.44], [4.192, 5.056, 9.57], [3.86, 3.095, 7.963], [1.38, 1.75, 6.535], [6.755, 5.609, 5.082], [7.952, 6.936, 13.503], [4.551, 7.794, 9.298], [10.026, 8.776, 5.089], [5.055, 3.831, 5.823], [5.936, 8.262, 11.619], [8.597, 1.369, 9.896], [8.08, 2.36, 7.53], [2.256, 10.134, 11.691], [0.41, 4.69, 10.287], [6.404, 4.701, 14.114], [10.437, 7.407, 7.288], [8.043, 3.489, 11.377], [5.292, 5.45, 5.756], [2.692, 6.386, 6.107], [2.72, 1.002, 9.228], [8.342, 5.941, 8.716], [2.328, 5.261, 15.253], [9.732, 5.397, 9.414], [0.071, 2.704, 6.448], [8.96, 0.892, 5.471], [1.78, 4.395, 9.448], [3.632, 2.229, 11.827], [0.582, 5.643, 11.614], [8.587, 0.558, 13.6], [9.948, 10.167, 5.939], [8.339, 5.241, 7.275], [8.464, 3.611, 5.257], [7.421, 1.641, 8.801], [3.056, 7.968, 16.182], [1.8, 0.116, 10.202], [5.692, 4.482, 11.492], [4.161, 2.634, 6.441], [5.199, 0.071, 7.59], [8.218, 5.172, 5.656], [0.951, 0.298, 5.937], [2.693, 2.35, 5.769], [10.4, 7.28, 5.657], [2.547, 5.174, 7.2], [3.906, 0.121, 8.568], [10.18, 8.507, 9.791], [8.208, 7.57, 8.556], [5.4, 6.366, 7.123], [3.919, 6.022, 5.073], [6.625, 0.3, 8.298], [1.715, 1.569, 8.098], [3.472, 2.076, 10.231], [4.995, 1.237, 6.464], [9.597, 8.398, 8.287], [3.162, 4.442, 8.528], [3.12, 7.67, 7.001], [1.366, 6.71, 5.255], [4.529, 7.972, 10.936], [3.157, 5.956, 18.429], [1.914, 9.644, 22.923], [1.916, 6.146, 22.927], [0.068, 7.091, 14.088], [9.228, 7.809, 15.37], [1.913, 2.644, 22.924], [6.784, 9.571, 17.49], [0.188, 6.088, 19.3], [4.496, 0.97, 18.708], [1.056, 0.959, 17.438], [8.034, 4.764, 18.357], [2.799, 0.497, 15.698], [4.949, 7.218, 14.865], [4.32, 4.396, 20.914], [8.93, 1.302, 15.007], [9.569, 4.402, 20.913], [3.065, 7.895, 22.499], [3.139, 9.871, 18.463], [0.17, 9.693, 19.268], [9.573, 7.894, 20.914], [7.993, 7.793, 18.161], [3.062, 0.894, 22.496], [6.84, 0.897, 21.11], [3.865, 7.942, 18.852], [0.479, 9.644, 21.394], [5.73, 6.146, 21.398], [1.717, 6.146, 16.972], [10.009, 7.886, 18.6], [9.566, 0.901, 20.911], [1.594, 4.396, 21.109], [9.606, 9.648, 22.862], [9.604, 2.648, 22.864], [5.553, 6.159, 19.269], [9.607, 6.146, 22.869], [9.477, 2.495, 17.031], [1.66, 7.915, 18.17], [1.789, 9.61, 16.947], [9.913, 4.344, 18.596], [6.844, 4.397, 21.108], [5.151, 1.926, 12.396], [0.107, 2.665, 19.373], [7.442, 8.945, 15.691], [4.316, 0.896, 20.914], [7.167, 6.146, 22.927], [4.357, 9.647, 22.871], [0.402, 2.712, 15.112], [4.428, 4.316, 18.751], [8.311, 0.896, 22.495], [1.144, 4.239, 17.419], [4.357, 6.143, 22.867], [8.316, 7.895, 22.498], [1.599, 7.895, 21.108], [3.062, 4.394, 22.498], [7.163, 2.648, 22.925], [6.847, 7.894, 21.11], [5.726, 2.647, 21.397], [7.165, 9.644, 22.924], [9.853, 0.95, 18.645], [5.505, 0.55, 17.122], [5.727, 9.645, 21.398], [5.535, 2.672, 19.31], [5.508, 9.511, 19.258], [0.477, 2.646, 21.394], [3.337, 2.651, 18.037], [8.314, 4.396, 22.497], [1.591, 0.895, 21.107], [1.89, 2.54, 16.52], [0.479, 6.147, 21.398], [5.318, 4.814, 16.989], [6.885, 6.111, 17.642], [4.322, 7.901, 20.916], [4.353, 2.645, 22.866], [10.329, 9.071, 16.614], [9.72, 2.221, 15.696], [2.686, 1.07, 12.472], [10.219, 6.564, 16.857], [5.634, 1.114, 13.378], [9.074, 4.564, 14.099], [4.811, 0.622, 14.371], [3.755, 1.215, 15.038], [7.829, 6.18, 15.818], [0.58, 4.97, 13.753], [5.187, 7.854, 17.177], [4.398, 7.703, 15.986], [1.141, 9.356, 12.48], [8.129, 0.198, 18.272], [6.492, 8.547, 13.652], [10.162, 7.992, 11.937], [3.92, 6.549, 11.632], [4.519, 4.75, 14.936], [8.877, 9.452, 13.512], [3.575, 2.597, 15.133]]}, "structure_after_r2SCAN": {"cell_angstrom": [10.5, 10.5, 28.0], "elements": "O Si O Si O O O Si Si Si Si O O O O O O O Si O O O O O O O O Si Si O O O Si Si Si Si O O O O O Si O Si Si O O Si O O O Si Si Si O O Si O O O O O O O O O O Si Si O O Si O O O O Hf O Hf O Hf O O O O O O O Hf O O O O Hf O Hf Hf Hf Hf Hf O O O O O O O O Hf Hf O O O O O O O O Hf Hf O O Hf O Hf O O Hf O Hf O Hf O O Hf O Hf O Hf Hf O Hf O O O B O O B O O B O Dy O B O O Dy Dy O Dy O O", "tags": "11100011011101111000110011011101001011001111000111100000000100000100000112211211111112122112122122112222121111211122211212222222211211212212112211111111111111111111", "positions_angstrom": [[0.03, 3.184, 10.699], [4.227, 5.015, 11.185], [6.428, 2.748, 9.496], [8.991, 2.382, 6.176], [5.299, 9.043, 7.075], [9.316, 6.219, 5.09], [3.368, 3.828, 12.093], [9.217, 2.306, 11.046], [4.609, 7.704, 7.658], [8.297, 4.957, 13.933], [6.851, 3.986, 10.476], [7.182, 0.735, 13.012], [9.418, 9.768, 7.437], [9.598, 1.327, 12.261], [7.18, 5.327, 9.64], [3.662, 9.189, 11.413], [4.198, 5.028, 9.578], [3.86, 3.095, 7.963], [1.38, 1.75, 6.535], [6.755, 5.609, 5.082], [8.343, 6.441, 13.155], [4.516, 7.758, 9.281], [10.026, 8.776, 5.089], [5.055, 3.831, 5.823], [6.006, 8.084, 11.505], [8.615, 1.358, 9.862], [8.08, 2.36, 7.53], [2.318, 10.079, 11.675], [0.44, 4.684, 10.174], [6.981, 4.077, 13.85], [10.437, 7.407, 7.288], [8.086, 3.44, 11.355], [5.292, 5.45, 5.756], [2.692, 6.386, 6.107], [2.712, 0.987, 9.22], [8.342, 5.941, 8.716], [2.848, 4.804, 14.97], [9.747, 5.427, 9.382], [0.071, 2.704, 6.448], [8.96, 0.892, 5.471], [1.784, 4.319, 9.367], [3.674, 2.16, 11.795], [0.786, 5.672, 11.416], [8.776, 0.374, 13.278], [9.948, 10.167, 5.939], [8.339, 5.241, 7.275], [8.464, 3.611, 5.257], [7.421, 1.637, 8.796], [3.614, 7.435, 15.929], [1.829, 0.08, 10.206], [5.707, 4.492, 11.516], [4.161, 2.634, 6.441], [5.199, 0.071, 7.59], [8.218, 5.172, 5.656], [0.951, 0.298, 5.937], [2.693, 2.35, 5.769], [10.4, 7.28, 5.657], [2.547, 5.174, 7.2], [3.906, 0.121, 8.568], [10.248, 8.496, 9.746], [8.208, 7.57, 8.556], [5.4, 6.366, 7.123], [3.919, 6.022, 5.073], [6.625, 0.3, 8.298], [1.715, 1.569, 8.098], [3.458, 2.073, 10.214], [4.995, 1.237, 6.464], [9.597, 8.398, 8.287], [3.162, 4.442, 8.528], [3.12, 7.67, 7.001], [1.366, 6.71, 5.255], [4.546, 7.926, 10.908], [3.702, 5.291, 18.142], [2.445, 8.95, 22.609], [2.446, 5.452, 22.613], [0.466, 6.857, 13.917], [9.663, 7.194, 15.326], [2.443, 1.95, 22.609], [7.282, 8.94, 17.21], [0.732, 5.383, 18.991], [4.982, 0.321, 18.395], [1.507, 0.288, 17.164], [8.534, 4.152, 18.085], [3.25, -0.101, 15.432], [5.448, 6.597, 14.573], [4.85, 3.703, 20.6], [9.191, 0.813, 14.796], [10.099, 3.708, 20.598], [3.595, 7.201, 22.185], [3.627, 9.219, 18.2], [0.699, 9.017, 18.995], [10.103, 7.2, 20.6], [8.539, 7.14, 17.759], [3.592, 0.201, 22.182], [7.37, 0.203, 20.796], [4.387, 7.287, 18.544], [1.009, 8.95, 21.08], [6.26, 5.452, 21.084], [2.213, 5.465, 16.75], [10.528, 7.203, 18.361], [10.096, 0.207, 20.597], [2.125, 3.703, 20.795], [10.136, 8.954, 22.548], [10.134, 1.955, 22.549], [6.09, 5.472, 18.965], [10.138, 5.452, 22.555], [9.86, 1.884, 16.857], [2.17, 7.244, 17.884], [2.282, 8.967, 16.692], [10.395, 3.638, 18.307], [7.374, 3.704, 20.794], [5.21, 1.897, 12.311], [0.652, 1.973, 19.072], [7.96, 8.406, 15.393], [4.846, 0.202, 20.599], [7.697, 5.452, 22.612], [4.887, 8.953, 22.557], [0.787, 1.998, 14.954], [4.945, 3.622, 18.429], [8.841, 0.203, 22.181], [1.641, 3.574, 17.137], [4.887, 5.45, 22.553], [8.846, 7.201, 22.184], [2.13, 7.202, 20.793], [3.592, 3.7, 22.183], [7.693, 1.954, 22.61], [7.377, 7.201, 20.795], [6.256, 1.953, 21.083], [7.696, 8.951, 22.61], [10.339, 0.264, 18.389], [5.968, -0.13, 16.796], [6.258, 8.951, 21.084], [6.064, 1.987, 18.985], [6.016, 8.822, 18.95], [1.007, 1.953, 21.08], [3.815, 1.978, 17.786], [8.844, 3.703, 22.183], [2.121, 0.202, 20.793], [2.323, 1.862, 16.233], [1.009, 5.453, 21.084], [5.803, 4.154, 16.658], [7.366, 5.441, 17.328], [4.852, 7.208, 20.602], [4.883, 1.952, 22.552], [10.79, 8.44, 16.486], [10.083, 1.609, 15.506], [2.748, 1.01, 12.463], [10.72, 5.884, 16.597], [5.854, 0.93, 13.069], [9.695, 4.2, 13.761], [5.116, 0.112, 13.928], [4.147, 0.654, 14.737], [8.291, 5.576, 15.502], [1.14, 4.859, 13.413], [5.731, 7.188, 16.884], [4.919, 7.088, 15.704], [1.232, 9.257, 12.452], [8.588, -0.456, 18.058], [6.919, 8.047, 13.402], [10.304, 7.851, 11.808], [3.88, 6.523, 11.614], [5.043, 4.162, 14.582], [8.852, 9.285, 12.936], [4.005, 2.037, 14.922]]}, "notes_on_the_results": {"known_limit": "Where our DFT code holds a lanthanide's 4f shell in the core, it uses pslibrary's PAW files with an added f projector. That projector was set by agreement with VASP, so a repeat in VASP isn't wholly independent. "}, "run_times": ["melt and quench of 2 cells with the learned potential PET-MAD, 64 runs (164 atoms): 2,063 to 5,415 s each on 4 vCPUs (AMD EPYC, Intel Xeon).", "r²SCAN relaxation in our DFT code, 128 runs (164 atoms): 121 to 945 s each on 16 vCPUs (AMD EPYC, Intel Xeon).", "HSE06 single point in our DFT code, 4 runs (164 atoms): 488 to 1,310 s each on 16 vCPUs (AMD EPYC, Intel Xeon)."]}